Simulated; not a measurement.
{"material": "amorphous B₅₀Si₅₀ oxide", "family": "silicate glasses and oxynitrides", "design": {"base": "Si", "second": "B", "second_percent": 50, "third": null, "third_percent": 0, "fourth": null, "fourth_percent": 0, "nitrogen": 0}, "nominal_atomic_percent": {"B": 18.18, "O": 63.64, "Si": 18.18}, "method": "One cell of this glass, which learned potentials quenched from the melt and DFT then relaxed. One cell's values scatter about the glass's. Springs kept the hot anions from pairing. So fast a quench leaves more disorder than a real glass has, and the composition may really crystallise or unmix. VASP then calculated the cells in r²SCAN+rVV10 at one k-point, without spin. A cell counts as relaxed if no force is over 0.15 eV/Å. A learned potential proposes how the ions follow a strain or a field, and directions in which it slides are pinned. That can leave one cell's modulus a fifth too high. The moduli are Voigt's averages, an upper bound. Neighbours are counted within 1.32 times the cation's usual distance to its three nearest anions, and their means are over the cations. The mean bond length averages each kind of bond's median. The formation energy is from the elements' crystals and molecules, whose runs had their own cutoff and k-meshes, with no correction. The electrons' responses are plain r²SCAN's. The spectrum is of independent electrons on a finer mesh, with the empty bands raised by HSE06's shift. Tauc's line is fitted where α is 30,000 to 200,000 per cm, and no gap is given where it ends well below the cells' lowest transitions. The index is at 633 nm, from ε∞ in a finite field, with that spectrum's dispersion.", "check_against_measurements": {"summary": "Against measurements on dense films and bulk glasses of oxides and oxynitrides, this method's mean error, and its root-mean-square error in a change, were: density 1% low and 5% (45 cases); Young's modulus 18% low and 21% (29 cases); index 1% high and 3% (34 cases); dielectric constant κ 3% low and 37% (76 cases); Tauc gap 13% low and 23% (31 cases, and 1 with no value). Over amorphous materials of all sorts, they were 1% high and 2% for 50 bond lengths, and 1% high and 13% for 53 coordination numbers. No formation energy or thermal conductivity was compared.", "properties": {"density": {"bar": "met", "least_change_taken_as_resolved": "12%"}, "Young's modulus": {"bar": "missed, with an error in a change of 21% (23% among films), against a bar of 11% and 64% for predicting no change", "least_change_taken_as_resolved": "26%"}, "refractive index": {"bar": "missed, with an error in a change of 4.1% among films, against a bar of 3.5% and 19% for predicting no change", "least_change_taken_as_resolved": "7%"}, "dielectric constant κ": {"bar": "missed, with an error in a change of 37% (45% among films), against a bar of 15% and 90% for predicting no change", "least_change_taken_as_resolved": "57%"}, "Tauc gap": {"bar": "missed, with an error in a change of 23%, against a bar of 9% and 39% for predicting no change", "least_change_taken_as_resolved": "26%"}, "mean bond length": {"bar": "missed, with an error in a change of 2.7% among films, against a bar of 2% and 22% for predicting no change", "least_change_taken_as_resolved": "4%"}, "mean coordination number": {"bar": "missed, with an error in a change of 13% (15% among films), against a bar of 10% and 69% for predicting no change", "least_change_taken_as_resolved": "17%"}}}, "atoms_in_the_cell": {"B": 18, "O": 63, "Si": 18}, "density_g_per_cm3": 2.035, "youngs_modulus_gpa": 39.144, "mean_coordination": 3.472, "mean_bond_length_angstrom": 1.511, "formation_energy_ev_per_atom": -2.73, "static_dielectric_constant": 3.843, "refractive_index": 1.46, "tauc_gap_ev": 8.264, "bulk_modulus_gpa": 22.472, "shear_modulus_gpa": 16.18, "electronic_dielectric_constant": 2.111, "hse06_gap_between_levels_at_gamma_ev": 7.134, "failures": [], "structure_from_the_learned_potential": {"cubic_cell_side_angstrom": 11.165, "positions_angstrom": {"B": [[11.054, 2.026, 2.903], [3.828, 3.287, 7.928], [8.275, 8.516, 4.945], [3.786, 2.922, 5.547], [6.329, 1.856, 0.244], [2.533, 0.688, 10.567], [7.713, 11.134, 7.755], [4.899, 11.115, 11.142], [11.069, 8.854, 7.622], [5.523, 10.374, 8.771], [9.852, 9.001, 3.06], [0.991, 5.618, 2.675], [8.699, 1.027, 0.102], [0.868, 5.117, 5.194], [5.685, 8.545, 0.641], [6.743, 4.981, 2.69], [2.091, 2.752, 9.348], [6.419, 1.452, 3.774]], "O": [[8.118, 1.179, 8.308], [9.434, 8.385, 10.81], [0.009, 9.147, 2.779], [6.533, 10.502, 7.833], [3.098, 8.003, 6.852], [3.599, 5.0, 3.114], [0.46, 5.326, 3.904], [8.492, 10.835, 0.033], [4.97, 7.399, 0.573], [7.595, 3.886, 9.256], [8.224, 7.776, 6.076], [8.911, 9.277, 2.108], [2.532, 9.107, 2.049], [6.208, 5.256, 1.476], [3.48, 11.097, 11.125], [3.692, 5.069, 0.55], [7.171, 9.132, 4.46], [0.383, 4.047, 5.885], [2.719, 3.725, 8.636], [7.55, 5.767, 7.501], [7.711, 1.87, 3.889], [9.038, 3.779, 5.11], [1.933, 8.161, 4.425], [9.957, 2.729, 2.865], [9.254, 6.004, 9.513], [10.165, 1.865, 6.526], [9.474, 8.552, 4.289], [5.694, 2.865, 10.741], [5.494, 2.235, 3.144], [7.696, 1.902, 0.365], [5.648, 10.96, 9.963], [1.207, 0.432, 10.807], [7.942, 8.095, 8.646], [3.57, 2.506, 6.818], [3.663, 0.264, 2.691], [5.574, 0.876, 0.808], [9.656, 4.167, 7.669], [1.76, 5.931, 5.831], [6.147, 5.4, 3.851], [10.609, 8.002, 8.502], [10.701, 0.572, 8.766], [6.041, 0.281, 4.35], [9.952, 1.557, 11.083], [3.318, 2.189, 4.495], [4.854, 9.23, 3.342], [7.924, 4.306, 2.742], [4.466, 9.573, 8.451], [7.009, 8.619, 0.438], [1.163, 6.884, 2.229], [4.953, 9.713, 0.919], [3.294, 2.73, 1.822], [0.393, 9.621, 6.811], [2.909, 1.711, 9.728], [5.736, 7.622, 7.208], [5.109, 3.568, 8.276], [0.757, 2.746, 9.668], [0.903, 1.351, 2.934], [1.391, 4.576, 1.865], [4.871, 9.684, 5.847], [4.123, 6.705, 4.934], [5.663, 5.432, 10.084], [8.816, 10.644, 7.037], [4.471, 4.11, 5.404]], "Si": [[3.893, 1.814, 3.02], [8.476, 9.32, 0.564], [3.898, 9.916, 2.233], [10.102, 3.471, 6.293], [4.537, 8.706, 7.08], [4.607, 5.299, 4.33], [9.295, 7.618, 9.406], [9.617, 0.821, 7.615], [5.134, 5.793, 0.395], [1.395, 8.346, 2.912], [8.614, 3.193, 3.673], [6.014, 3.924, 9.568], [2.683, 7.225, 5.498], [0.05, 1.328, 10.11], [2.987, 4.309, 1.787], [8.529, 4.947, 8.499], [7.307, 7.353, 7.332], [5.75, 9.87, 4.523]]}}, "structure_relaxed_by_dft": {"cubic_cell_side_angstrom": 11.171, "positions_angstrom": {"B": [[11.071, 2.053, 2.845], [3.837, 3.283, 7.932], [8.282, 8.531, 4.962], [3.77, 2.915, 5.548], [6.342, 1.86, 0.261], [2.543, 0.696, 10.567], [7.719, 11.141, 7.761], [4.909, 11.128, 11.156], [11.099, 8.869, 7.629], [5.528, 10.382, 8.782], [9.861, 9.017, 3.072], [0.985, 5.613, 2.667], [8.713, 1.035, 0.122], [0.871, 5.108, 5.192], [5.693, 8.554, 0.644], [6.737, 4.969, 2.682], [2.092, 2.768, 9.347], [6.407, 1.45, 3.79]], "O": [[8.128, 1.188, 8.303], [9.436, 8.388, 10.822], [0.014, 9.173, 2.792], [6.538, 10.513, 7.841], [3.096, 7.995, 6.863], [3.568, 5.0, 3.116], [0.47, 5.286, 3.895], [8.511, 10.848, 0.045], [4.988, 7.402, 0.57], [7.608, 3.887, 9.274], [8.223, 7.783, 6.091], [8.92, 9.272, 2.113], [2.539, 9.1, 2.052], [6.217, 5.254, 1.462], [3.492, 11.118, 11.132], [3.701, 5.073, 0.548], [7.175, 9.146, 4.478], [0.383, 4.043, 5.895], [2.724, 3.738, 8.633], [7.553, 5.767, 7.513], [7.701, 1.869, 3.906], [9.051, 3.774, 5.108], [1.937, 8.177, 4.432], [9.94, 2.694, 2.861], [9.272, 6.011, 9.508], [10.175, 1.856, 6.524], [9.485, 8.58, 4.31], [5.706, 2.863, 10.755], [5.482, 2.229, 3.152], [7.712, 1.911, 0.396], [5.664, 10.958, 9.979], [1.214, 0.434, 10.804], [7.94, 8.098, 8.66], [3.57, 2.501, 6.824], [3.656, 0.259, 2.688], [5.589, 0.874, 0.82], [9.651, 4.156, 7.667], [1.758, 5.934, 5.821], [6.123, 5.374, 3.838], [10.605, 8.041, 8.508], [10.702, 0.572, 8.782], [6.026, 0.279, 4.365], [9.97, 1.562, 11.103], [3.301, 2.187, 4.49], [4.864, 9.232, 3.343], [7.921, 4.293, 2.746], [4.467, 9.583, 8.459], [7.015, 8.647, 0.439], [1.137, 6.894, 2.251], [4.952, 9.717, 0.924], [3.304, 2.733, 1.807], [0.43, 9.62, 6.811], [2.915, 1.729, 9.736], [5.735, 7.625, 7.226], [5.122, 3.551, 8.286], [0.755, 2.753, 9.67], [0.947, 1.431, 2.824], [1.387, 4.588, 1.831], [4.866, 9.679, 5.854], [4.121, 6.71, 4.925], [5.668, 5.432, 10.08], [8.833, 10.639, 7.049], [4.44, 4.111, 5.404]], "Si": [[3.878, 1.813, 3.015], [8.485, 9.332, 0.571], [3.9, 9.916, 2.24], [10.11, 3.463, 6.295], [4.532, 8.706, 7.091], [4.586, 5.294, 4.325], [9.302, 7.628, 9.413], [9.628, 0.816, 7.619], [5.142, 5.797, 0.387], [1.393, 8.357, 2.918], [8.611, 3.182, 3.676], [6.024, 3.919, 9.578], [2.684, 7.228, 5.499], [0.053, 1.334, 10.121], [2.982, 4.311, 1.775], [8.536, 4.946, 8.506], [7.308, 7.354, 7.344], [5.751, 9.874, 4.534]]}}, "run_times": ["melt and quench on the learned potential PET-MAD-S 1.6, 6 runs (99 atoms): 2,762 to 7,239 s each on 4 vCPUs (AMD EPYC, Intel Xeon).", "r²SCAN+rVV10 relaxation in VASP, 6 runs (99 atoms): 215 to 716 s each on 16 vCPUs (AMD EPYC, Intel Xeon).", "r²SCAN response to a field in VASP, 4 runs (99 atoms): 740 to 1,401 s each on 16 vCPUs (AMD EPYC, Intel Xeon).", "r²SCAN response to a field in VASP (again, by damped steps, as the Born charges had missed their sum rule), 3 runs (99 atoms): 1,922 to 1,981 s each on 16 vCPUs (AMD EPYC).", "r²SCAN+rVV10 force constants in VASP, 4 runs (99 atoms): 458 to 884 s each on 16 vCPUs (AMD EPYC, Intel Xeon).", "r²SCAN+rVV10 elastic constants in VASP, 6 runs (99 atoms): 448 to 1,184 s each on 16 vCPUs (AMD EPYC, Intel Xeon).", "HSE06 levels in VASP, 4 runs (99 atoms): 83 to 124 s each on 16 vCPUs (AMD EPYC, Intel Xeon).", "r²SCAN optical spectrum in VASP, 4 runs (99 atoms): 341 to 618 s each on 16 vCPUs (AMD EPYC, Intel Xeon)."]}